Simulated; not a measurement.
{"formula": "La2PdSi", "space_group": "P2_1/m", "property": "electric field gradients and quadrupole couplings", "method": {"name": "r²SCAN", "program": "our DFT code", "known_error": "In our tests on 74 crystals, 83 quadrupole couplings of various elements lay typically 10% from the measured ones, and within 25% four times in five, though small ones can be far off."}, "notes": ["The gradients are for atoms at rest. Vzz is the tensor's principal value of largest size. A coupling is the size of eQVzz/h, for the isotope's tabulated quadrupole moment Q (Stone, IAEA, INDC(NDS)-0833, 2021). A site's number counts its element's sites in the structure's order.", "The gradient at Pd is what is left of large parts that cancel. In our repeats of gradients over 0.3 × 10²¹ V/m² that passed our other checks, our DFT code's and VASP's sizes differed by over a quarter at 3 of 36 sites of Pd and 12 of 55 of Pt."], "caution": "Some of these results are doubtful; see the notes after them.", "values": {"sites": {"La1": {"Vzz_1e21_V_per_m2": -4.84, "asymmetry": 0.78, "Vzz_axis": "at 76° to its shortest bond (to Pd)", "isotope": "139La", "quadrupole_coupling_size_MHz": 24.1, "highest_NQR_line_MHz": 4.83}, "La2": {"Vzz_1e21_V_per_m2": 7.42, "asymmetry": 0.36, "Vzz_axis": "at 40° to its shortest bond (to Pd)", "isotope": "139La", "quadrupole_coupling_size_MHz": 37.0, "highest_NQR_line_MHz": 7.81}, "Pd": {"Vzz_1e21_V_per_m2": 17.5, "asymmetry": 0.34, "isotope": "105Pd", "quadrupole_coupling_size_MHz": 279, "highest_NQR_line_MHz": 81.9}, "Si": {"Vzz_1e21_V_per_m2": 1.3, "asymmetry": 0.65}}}, "structure": {"cell": {"a": 6.048, "b": 4.436, "c": 8.419, "beta": 110.52}, "sites": [["La", "2e", 0.1973, 0.25, 0.4175], ["La", "2e", 0.7094, 0.25, 0.9391], ["Pd", "2e", 0.168, 0.25, 0.7814], ["Si", "2e", 0.6338, 0.25, 0.2923]], "relaxed_in": "r²SCAN", "starting_structure": "a calculated one from the Alexandria database"}, "ground_state": {"method": "r²SCAN", "program": "our DFT code", "energy_above_hull_meV_per_atom": 44, "magnetic_order": "none"}, "notes_on_the_results": {"notes": ["At Pd and Si, a coarser mesh of k-points may change the gradient by up to a quarter, or by 0.04 × 10²¹ V/m² where it is small.", "The remaining notes are on the crystal's structure and ground state.", "Another structure of this formula, one from Alexandria in space group Amm2, lies 20 meV per atom below the crystal."]}, "run_times": {"this_property": ["Our DFT code, r²SCAN single point with electric field gradients, 2 runs (8 atoms): 24 s (880 k-points) and 98 s (1,960 k-points) on 16 vCPUs (Intel Xeon)."]}}